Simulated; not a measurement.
{"case": "P in place of Si at the interface of NiSi₂(111) on Si(111), type B", "method": "The results below are calculated by density functional theory, and not measured. Each follows the name of its functional. The learned potential PET-MAD relaxed 188 starting structures. From its lowest and displacements of the best, r²SCAN in our DFT code (PAW, 500 eV, Gaussian smearing of 0.1 eV) relaxed 17 to 0.02 eV/Å on a shifted 3×3 k-mesh, and gave the listed sites' values on 6×6. The slab has a dipole correction. Its two ends are held, at the distance that PET-MAD's relaxation or else the clean cell gave, unless r²SCAN's stress across it was over 0.3 GPa and so reset that. HSE06, also in our DFT code, ran on the whole cell at r²SCAN's structures. Its value is its difference from r²SCAN on 4×4, added to r²SCAN's. Taking that on 3×3 instead moves the energies and shifts that are given by up to 0.05 eV. For 1 of HSE06's sites our DFT code warned that a state with a gap or unpaired electrons might lie lower, which wasn't pursued. Band edges are the bulk crystal's in the same functional, placed in the cell by the potential at its atoms. For the lower density, only each region's lowest site, and any undistorted rival of a distorted one, were relaxed again by r²SCAN in a wider cell, with spin where they had it and values on 3×3. The meshes leave a change of under about 0.03 eV between the densities unresolved. A site has spin only where a moment is given. Nothing has spin–orbit coupling.", "check_against_measurements": "This method failed its check against measurements: r²SCAN missed 14 segregation and partition energies at silicides and germanides by 0.46 eV (root mean square), against 0.28 eV for guessing zero, though nearly all of those rest on one study each and about half weren't at equilibrium. Its shifts at the lowest site missed 22 measured changes in the effective barrier, mostly at unknown densities of dopant, by 0.26 eV, against 0.29 eV for guessing no change, and had the right sign for only 11 of the 15 that were 0.1 eV or more. No measurement tested the segregation energy from the semiconductor's interior, which site is lowest, the barriers themselves, or any value in HSE06 or at the lower density.", "numerical_checks": "In 24 cases at contacts, r²SCAN single points in VASP came within 0.08 eV of our DFT code's for one segregation energy each and any shift, and a finer k-mesh moved those by up to 0.04 eV. A longer search found no lower site for that energy but for a form of Se in Si that only a dense sheet can take. A slab thinner by a fifth moved four dopants' energies at one contact by up to 0.07 eV from the semiconductor's interior and 0.13 eV from the metal's.", "limits": "This is one ordered interface at 0 K, with one dopant atom in each cell. It has no steps, dislocations, vacancies, clusters or second phases, which can dominate a real sample, and nothing tests whether so much of the dopant would dissolve.", "interface": "Calculated figures here are r²SCAN's, unless another method is named. NiSi₂ (fluorite type, space group Fm-3m, with a = 5.39 Å before straining) is laid with its (111) face on Si(111), and its [−1 0 1] direction along the semiconductor's [1 0 −1]. The semiconductor has r²SCAN's own lattice, and the contact is strained to fit it, by +1.1% both along that direction and across it. That leaves it under a mean tension of 2.2 GPa, which a relaxed film lacks. That stress lowers a dopant's energy inside the contact by about 0.07 eV for each 5 Å³ that it adds, and does the opposite for one that shrinks the crystal. The Si ends in a plane of 4 Si. The next plane has 4 Si, and the one over it 4 Ni. The bonds from the semiconductor to the contact, up to 1.2 times the sum of the covalent radii, are 4 Si–Si of 2.36 Å. In type B the silicide is turned by 180° about the normal. Each Ni atom at the interface has seven Si neighbours. The slab has 29 Å of the semiconductor under 14 Å of the contact. The contact's far face is held on the strained crystal's sites, and is bare. Hydrogen closes every bond of the semiconductor's far face. The learned potential PET-MAD searched over where each crystal ends and how the two lie, with single atoms of Ni and Si added or removed, and r²SCAN relaxed 3 of its lowest structures. The lowest with no twin inside the Si was taken. Short anneals with that potential then found no lower arrangement of the same atoms. The search may have missed a lower structure, and kept only abrupt ones, so any mixing or further reaction of the two crystals is left out. The structure wasn't compared with a measured one.", "definitions": "The segregation energy is that of the cell with P on the lowest site found at the interface, less that with it on the lowest found in one side's interior, both in place of Si. It is negative where the dopant prefers the interface, which reaches from about 4.5 Å under the boundary to 3.4 Å over it. The boundary is the height at which Si, below, meets NiSi₂. The energies in sites count from that lowest site at the interface. Every cell is neutral and has one dopant, so in an interior too the dopants form a sheet. Its carriers can pass to the other side, 1 to 2 nm away, so that reference isn't a bulk crystal's at a set Fermi level. The shift is the doped cell's barrier for electrons less the clean cell's, from the electrostatic potential at the deep atoms of each side, so that it includes any band bending in the first 1 to 2 nm. The barrier for holes changes by as much the other way. A barrier lies between the Fermi level and a band edge of bulk Si, and is negative where the Fermi level is in that band. P was also tried in place of Ni or as an interstitial, with DFT only where the potential put that near the lowest. Sites that replace different atoms are compared at the chemical potentials that the crystals Si and NiSi₂ set.", "warnings": ["Some of these results are doubtful; see the notes after them."], "dopant_density_in_1e14_per_cm2": 1.95, "segregation_energy_eV": {"from the interior of Si": {"r2SCAN": -0.5, "HSE06": -0.58}, "from the interior of NiSi₂": {"r2SCAN": -0.85, "HSE06": -0.85}}, "electron_barrier_shift_eV": {"r2SCAN": -0.58, "HSE06": -0.71}, "lowest_site_at_the_interface": {"relaxed_in": "r2SCAN", "place": "the first atomic layer of Si", "sort": "in place of Si", "height_over_the_boundary_A": -1.2, "neighbours": "4 Si at 2.36 Å", "replaces_atom": 78}, "partition_energy_eV": {"inside NiSi₂ less inside Si": {"r2SCAN": 0.36, "HSE06": 0.26}}, "barriers_eV": {"r2SCAN": {"clean": {"for electrons": 0.69, "for holes": 0.09}, "doped": {"for electrons": 0.11, "for holes": 0.67}}, "HSE06": {"clean": {"for electrons": 0.87, "for holes": 0.28}, "doped": {"for electrons": 0.16, "for holes": 0.99}}}, "at_a_lower_density_in_r2SCAN": {"dopant_density_in_1e14_per_cm2": 0.49, "segregation_energy_eV": {"from the interior of Si": -0.45, "from the interior of NiSi₂": -1.04}, "electron_barrier_shift_eV": -0.13, "neighbours_at_the_interface": "4 Si at 2.34 to 2.36 Å"}, "sites": [{"relaxed_in": "r2SCAN", "place": "the interior of Si", "sort": "in place of Si", "height_over_the_boundary_A": -14.5, "neighbours": "4 Si at 2.33 to 2.38 Å", "replaces_atom": 36, "counts_as_the_interface": false, "energy_eV": {"r2SCAN": 0.5, "HSE06": 0.58}, "raises_the_upper_ends_levels_against_the_lowers_by_eV": {"r2SCAN": 0.77}}, {"relaxed_in": "r2SCAN", "place": "the sixth atomic layer of Si", "sort": "in place of Si", "height_over_the_boundary_A": -8.2, "neighbours": "4 Si at 2.33 to 2.38 Å", "replaces_atom": 40, "counts_as_the_interface": false, "energy_eV": {"r2SCAN": 0.4}, "raises_the_upper_ends_levels_against_the_lowers_by_eV": {"r2SCAN": 0.72}}, {"relaxed_in": "r2SCAN", "place": "the third atomic layer of Si", "sort": "in place of Si", "height_over_the_boundary_A": -4.3, "neighbours": "4 Si at 2.35 to 2.37 Å", "replaces_atom": 43, "counts_as_the_interface": true, "energy_eV": {"r2SCAN": 0.25, "HSE06": 0.29}, "electron_barrier_shift_eV": {"r2SCAN": -0.69, "HSE06": -0.86}}, {"relaxed_in": "r2SCAN", "place": "the second atomic layer of Si", "sort": "in place of Si", "height_over_the_boundary_A": -2.0, "neighbours": "4 Si at 2.32 to 2.37 Å", "replaces_atom": 77, "counts_as_the_interface": true, "energy_eV": {"r2SCAN": 0.09, "HSE06": 0.09}, "electron_barrier_shift_eV": {"r2SCAN": -0.65, "HSE06": -0.81}}, {"relaxed_in": "r2SCAN", "place": "the first atomic layer of Si", "sort": "in place of Si", "height_over_the_boundary_A": -1.2, "neighbours": "4 Si at 2.36 Å", "replaces_atom": 78, "counts_as_the_interface": true, "energy_eV": {"r2SCAN": 0.0, "HSE06": 0.0}, "electron_barrier_shift_eV": {"r2SCAN": -0.58, "HSE06": -0.71}}, {"relaxed_in": "r2SCAN", "place": "the first atomic layer of NiSi₂", "sort": "in place of Si", "height_over_the_boundary_A": 1.1, "neighbours": "1 Si at 2.30 Å and 3 Ni at 2.34 to 2.35 Å", "replaces_atom": 79, "counts_as_the_interface": true, "energy_eV": {"r2SCAN": 0.15}, "electron_barrier_shift_eV": {"r2SCAN": -0.18}}, {"relaxed_in": "r2SCAN", "place": "the interior of NiSi₂", "sort": "in place of Si", "height_over_the_boundary_A": 7.3, "neighbours": "4 Ni at 2.32 to 2.36 Å", "replaces_atom": 105, "counts_as_the_interface": false, "energy_eV": {"r2SCAN": 0.85, "HSE06": 0.85}}, {"relaxed_in": "r2SCAN", "place": "the interior of NiSi₂", "sort": "in place of Si", "height_over_the_boundary_A": 8.8, "neighbours": "4 Ni at 2.32 to 2.37 Å", "replaces_atom": 109, "counts_as_the_interface": false, "energy_eV": {"r2SCAN": 0.9}}], "change_in_an_electrons_potential_energy": {"about": "In r²SCAN, with the dopant on that lowest site: the median over the other atoms in slices of 4 Å, against the deep atoms of Si.", "height_over_the_boundary_A": [-30, -27, -22, -17, -14, -10, -6, -2, 2, 6, 10, 14], "eV": [0.0, 0.0, 0.0, 0.0, 0.0, -0.01, -0.02, 0.02, 0.42, 0.55, 0.59, 0.58]}, "structures": {"about": "Cartesian positions in Å, both relaxed in r²SCAN. The doped one has the lowest site at the interface, and began from PET-MAD's relaxed structure. Atoms count from 1.", "cell": [[7.6993, 0.0, 0.0], [-3.8496, 6.6678, 0.0], [0.0, 0.0, 59.7085]], "boundary_z": 38.21, "held_atoms": [1, 2, 8, 9, 15, 16, 22, 23, 29, 30, 31, 32, 111, 113, 114, 121, 123, 124, 131, 133, 134, 141, 143, 144], "clean": ["Si 3.845 2.228 7.995", "Si 5.770 3.340 8.754", "Si -1.931 3.341 11.108", "Si -0.007 4.453 11.895", "Si -0.009 4.453 14.251", "Si 1.916 5.565 15.037", "Si 1.914 5.565 17.394", "Si 1.922 5.563 7.995", "Si -0.003 0.006 8.755", "Si 7.693 0.007 11.109", "Si 1.918 1.119 11.895", "Si 1.916 1.119 14.252", "Si 3.841 2.231 15.037", "Si 3.839 2.231 17.394", "Si -0.003 2.229 7.996", "Si 1.921 3.341 8.756", "Si 1.919 3.341 11.110", "Si 3.843 4.453 11.896", "Si 3.841 4.453 14.252", "Si -1.934 5.565 15.037", "Si -1.935 5.565 17.394", "Si -1.929 5.562 7.995", "Si 3.846 0.006 8.754", "Si 3.843 0.007 11.109", "Si 5.767 1.119 11.895", "Si 5.766 1.119 14.251", "Si -0.009 2.231 15.037", "Si -0.011 2.231 17.394", "H 3.842 2.230 6.500", "H 1.920 5.561 6.500", "H 0.000 2.229 6.501", "H -1.929 5.562 6.500", "Si 7.688 0.009 18.180", "Si 7.686 0.010 20.537", "Si 1.911 1.121 21.322", "Si 1.910 1.122 23.679", "Si 3.834 2.234 24.465", "Si 3.832 2.234 26.822", "Si 5.756 3.346 27.607", "Si 5.755 3.346 29.964", "Si -0.020 4.458 30.750", "Si -0.023 4.459 33.107", "Si 1.902 5.571 33.892", "Si 5.763 3.343 18.180", "Si -1.938 3.343 20.537", "Si -0.013 4.455 21.322", "Si -0.015 4.456 23.679", "Si 1.909 5.567 24.465", "Si 1.907 5.568 26.822", "Si 7.681 0.012 27.607", "Si 7.680 0.012 29.964", "Si 1.905 1.124 30.750", "Si 1.902 1.125 33.107", "Si 3.826 2.237 33.892", "Si 3.839 0.009 18.180", "Si 3.837 0.010 20.537", "Si 5.761 1.121 21.322", "Si 5.759 1.122 23.679", "Si -0.016 2.233 24.465", "Si -0.018 2.234 26.822", "Si 1.907 3.346 27.607", "Si 1.905 3.346 29.964", "Si 3.829 4.458 30.750", "Si 3.827 4.459 33.107", "Si -1.948 5.571 33.892", "Si 1.914 3.343 18.180", "Si 1.912 3.344 20.536", "Si 3.836 4.455 21.322", "Si 3.834 4.456 23.679", "Si -1.941 5.567 24.465", "Si -1.943 5.568 26.822", "Si 3.831 0.012 27.607", "Si 3.830 0.012 29.964", "Si 5.754 1.124 30.750", "Si 5.752 1.125 33.107", "Si -0.023 2.237 33.892", "Si 1.907 5.567 36.251", "Si 7.682 0.010 37.032", "Si 7.652 0.027 39.392", "Ni 1.877 5.584 40.234", "Si 1.863 5.592 42.462", "Si 1.875 1.140 40.777", "Ni -0.063 4.481 43.215", "Si 3.831 2.233 36.251", "Si 5.757 3.344 37.032", "Si 5.728 3.361 39.393", "Ni 3.802 2.250 40.234", "Si 3.788 2.258 42.462", "Si -0.050 4.474 40.777", "Ni 1.862 1.147 43.215", "Si -1.943 5.567 36.251", "Si 3.832 0.010 37.032", "Si 3.803 0.027 39.393", "Ni -1.973 5.584 40.235", "Si -1.987 5.591 42.462", "Si 5.725 1.140 40.777", "Ni 3.787 4.481 43.215", "Si -0.018 2.233 36.251", "Si 1.907 3.344 37.032", "Si 1.878 3.361 39.392", "Ni -0.048 2.250 40.234", "Si -0.062 2.258 42.462", "Si 3.800 4.474 40.777", "Ni 5.712 1.147 43.215", "Si 5.732 1.135 45.525", "Si 1.866 3.367 43.935", "Ni 3.811 0.021 46.274", "Si 3.834 0.008 48.603", "Si -0.035 2.242 47.041", "Ni -1.935 5.562 49.360", "Si -1.929 5.558 51.691", "Si 5.766 1.115 50.157", "Ni 3.845 4.446 52.450", "Si 3.846 0.001 53.209", "Si 3.808 4.469 45.525", "Si 3.790 0.034 43.935", "Ni 1.886 3.355 46.274", "Si 1.909 3.342 48.603", "Si -1.960 5.576 47.041", "Ni -0.011 2.228 49.360", "Si -0.004 2.224 51.691", "Si 3.842 4.449 50.157", "Ni 5.770 1.112 52.450", "Si 1.921 3.335 53.209", "Si 1.883 1.135 45.525", "Si 5.715 3.368 43.935", "Ni 7.661 0.022 46.274", "Si 7.684 0.008 48.603", "Si 3.814 2.242 47.041", "Ni 1.914 5.561 49.360", "Si 1.920 5.558 51.691", "Si 1.917 1.115 50.157", "Ni -0.004 4.446 52.450", "Si 7.695 0.001 53.209", "Si -0.042 4.468 45.525", "Si 7.640 0.033 43.935", "Ni 5.736 3.355 46.274", "Si 5.759 3.342 48.603", "Si 1.890 5.576 47.041", "Ni 3.839 2.228 49.360", "Si 3.845 2.224 51.691", "Si -0.008 4.449 50.157", "Ni 1.921 1.112 52.450", "Si 5.771 3.335 53.209"], "doped": ["Si 3.845 2.228 8.001", "Si 5.770 3.340 8.760", "Si -1.936 3.344 11.115", "Si -0.013 4.456 11.902", "Si -0.020 4.460 14.259", "Si 1.904 5.572 15.045", "Si 1.897 5.575 17.402", "Si 1.922 5.563 8.001", "Si -0.003 0.006 8.761", "Si 7.688 0.010 11.116", "Si 1.912 1.122 11.902", "Si 1.905 1.126 14.259", "Si 3.829 2.238 15.044", "Si 3.822 2.241 17.401", "Si -0.003 2.229 8.002", "Si 1.921 3.341 8.762", "Si 1.913 3.345 11.116", "Si 3.837 4.456 11.902", "Si 3.830 4.460 14.259", "Si -1.946 5.572 15.045", "Si -1.953 5.575 17.402", "Si -1.929 5.562 8.001", "Si 3.846 0.006 8.760", "Si 3.838 0.010 11.115", "Si 5.762 1.122 11.902", "Si 5.755 1.126 14.258", "Si -0.021 2.238 15.044", "Si -0.028 2.241 17.402", "H 3.842 2.230 6.506", "H 1.920 5.561 6.506", "H 0.000 2.229 6.507", "H -1.929 5.562 6.506", "Si 7.670 0.020 18.189", "Si 7.664 0.024 20.547", "Si 1.889 1.136 21.332", "Si 1.884 1.138 23.689", "Si 3.807 2.249 24.480", "Si 3.802 2.253 26.839", "Si 5.728 3.367 27.619", "Si 5.724 3.371 29.977", "Si -0.054 4.480 30.783", "Si -0.061 4.483 33.153", "Si 1.878 5.604 33.902", "Si 5.745 3.353 18.187", "Si -1.960 3.358 20.545", "Si -0.037 4.470 21.330", "Si -0.042 4.471 23.686", "Si 1.881 5.583 24.472", "Si 1.877 5.587 26.829", "Si 7.650 0.031 27.612", "Si 7.645 0.035 29.967", "Si 1.869 1.146 30.752", "Si 1.867 1.152 33.105", "Si 3.787 2.262 33.897", "Si 3.821 0.020 18.188", "Si 3.814 0.024 20.545", "Si 5.737 1.136 21.332", "Si 5.732 1.138 23.689", "Si -0.043 2.250 24.473", "Si -0.048 2.254 26.829", "Si 1.873 3.367 27.619", "Si 1.868 3.371 29.977", "Si 3.795 4.482 30.752", "Si 3.789 4.480 33.105", "Si -2.003 5.605 33.901", "Si 1.896 3.353 18.187", "Si 1.890 3.358 20.545", "Si 3.813 4.469 21.332", "Si 3.808 4.470 23.689", "Si -1.968 5.583 24.473", "Si -1.972 5.587 26.829", "Si 3.801 0.028 27.619", "Si 3.796 0.030 29.977", "Si 5.720 1.146 30.752", "Si 5.709 1.152 33.105", "Si -0.063 2.243 33.902", "Si 1.856 5.600 36.256", "P 7.630 0.044 37.040", "Si 7.618 0.051 39.403", "Ni 1.852 5.616 40.225", "Si 1.852 5.607 42.463", "Si 1.843 1.165 40.812", "Ni -0.077 4.493 43.204", "Si 3.781 2.267 36.246", "Si 5.685 3.365 37.078", "Si 5.690 3.384 39.430", "Ni 3.765 2.276 40.249", "Si 3.773 2.270 42.481", "Si -0.084 4.498 40.789", "Ni 1.849 1.159 43.226", "Si -1.991 5.599 36.256", "Si 3.781 0.069 37.078", "Si 3.768 0.055 39.430", "Ni -2.019 5.614 40.225", "Si -2.005 5.606 42.463", "Si 5.687 1.167 40.813", "Ni 3.773 4.492 43.226", "Si -0.068 2.267 36.256", "Si 1.877 3.367 37.077", "Si 1.845 3.384 39.430", "Ni -0.083 2.261 40.225", "Si -0.077 2.265 42.463", "Si 3.764 4.496 40.811", "Ni 5.697 1.160 43.228", "Si 5.730 1.140 45.536", "Si 1.850 3.381 43.943", "Ni 3.809 0.023 46.278", "Si 3.839 0.006 48.606", "Si -0.037 2.246 47.044", "Ni -1.930 5.560 49.362", "Si -1.929 5.558 51.691", "Si 5.770 1.114 50.159", "Ni 3.845 4.446 52.450", "Si 3.846 0.001 53.209", "Si 3.805 4.474 45.536", "Si 3.776 0.044 43.944", "Ni 1.882 3.361 46.277", "Si 1.914 3.341 48.606", "Si -1.962 5.580 47.044", "Ni -0.006 2.226 49.362", "Si -0.004 2.224 51.691", "Si 3.845 4.448 50.159", "Ni 5.770 1.112 52.450", "Si 1.921 3.335 53.209", "Si 1.880 1.140 45.536", "Si 5.702 3.381 43.944", "Ni 7.659 0.026 46.279", "Si 7.689 0.007 48.608", "Si 3.812 2.246 47.041", "Ni 1.919 5.560 49.362", "Si 1.920 5.558 51.691", "Si 1.921 1.114 50.159", "Ni -0.004 4.446 52.450", "Si 7.695 0.001 53.209", "Si -0.046 4.474 45.524", "Si 7.625 0.046 43.946", "Ni 5.736 3.361 46.278", "Si 5.765 3.342 48.606", "Si 1.888 5.580 47.043", "Ni 3.844 2.226 49.359", "Si 3.845 2.224 51.691", "Si -0.005 4.448 50.160", "Ni 1.921 1.112 52.450", "Si 5.771 3.335 53.209"]}, "notes_on_the_results": {"warnings": ["On some of the other sites r²SCAN's Fermi level reaches a band edge, which limits their shifts.", "In r²SCAN the segregation energy from NiSi₂ changes by −0.19 eV at the lower density, so the main value isn't a lone dopant's."]}, "run_times": ["r²SCAN relaxation in our DFT code, 18 runs (144 atoms): 107 to 301 s each on 16 vCPUs (AMD EPYC).", "search of the dopant's sites with the learned potential PET-MAD (144 atoms): 635 s on 16 vCPUs (AMD EPYC).", "r²SCAN single point in our DFT code, 24 runs (144 atoms): 79 to 384 s each on 16 vCPUs (AMD EPYC).", "HSE06 single point in our DFT code, 12 runs (144 atoms): 174 to 398 s each on 32 vCPUs (AMD EPYC).", "r²SCAN relaxation in our DFT code, 4 runs (576 atoms): 693 to 1,257 s each on 60 vCPUs (AMD EPYC, Intel Xeon).", "r²SCAN single point in our DFT code, 4 runs (576 atoms): 798 to 2,108 s each on 60 vCPUs (AMD EPYC, Intel Xeon).", "run in our DFT code that needed a larger machine (576 atoms): 1,407 s on 60 vCPUs (Intel Xeon).", "r²SCAN band edges of a bulk crystal in our DFT code, 2 runs (2 atoms): 5 s each on 16 vCPUs (AMD EPYC).", "HSE06 band edges of a bulk crystal in our DFT code (2 atoms): 7 s on 16 vCPUs (AMD EPYC)."]}